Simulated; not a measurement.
{"formula": "FeCo8Ir2", "space_group": "C2/m", "property": "magnetic ground state among collinear orders", "method": {"name": "r²SCAN", "program": "dft", "known_error": "On metals of V to Ni other than oxides and halides in our tests, it told rightly whether a magnet has a net moment or is an antiferromagnet in 82 of 96, made strong magnets' net moments 14% too large on average, and gave moments to 13 of 22 that have no magnetic order. Its competing phases and elements may have used any of our builds. Put on one zero, their energies agreed within 0.13 meV per atom in nine of ten, but about one magnetic run in fifty ended in another state."}, "notes": ["The moments are spins alone, and a site's is that within a sphere whose radius is about 0.4 of its atom's shortest bond.", "A label such as Co1 counts that element's sites, in the structure's order.", "The values with spin–orbit coupling rest on a further run, with no atom moved and the spins started along c. All the others leave it out.", "Moments that are too large can reverse the polarisation's sign, as they do in iron.", "r²SCAN puts the magnetic metals Cr, Fe and Co too low in energy beside many of their compounds, so one that has been made can seem unstable, most of all where that element is among its competing phases.", "In our tests r²SCAN made most magnetic metals' net moments too large, a few by over half. A weak moment can be several times too large, and even a large one may not be real."], "caution": "Some of these results are doubtful; see the notes after them.", "values": {"magnetic_order": "ferromagnetic", "kind_of_order_is_decided_in_this_method": true, "net_moment_μB_per_formula_unit": 19.39, "magnetisation_T": 1.75, "site_moments_μB": {"Fe": 3.02, "Co1": 2.01, "Co2": 1.97, "Co3": 2.0, "Co4": 1.98, "Ir": 0.69}, "spin_polarisation_at_fermi_level_percent": -59, "with_spin_orbit": {"sizes_of_spin_moments_μB": {"Fe": 3.02, "Co": 1.99, "Ir": 0.68}, "net_spin_moment_μB_per_formula_unit": 19.32}, "without_it_on_the_same_k_points": {"sizes_of_spin_moments_μB": {"Fe": 3.02, "Co": 1.99, "Ir": 0.71}, "net_spin_moment_μB_per_formula_unit": 19.44}, "list_of_orders": [{"order": "parallel spins", "energy_meV_per_magnetic_atom": 0}, {"order": "spins opposed in none of the Co1–Co1 pairs at 2.43 Å, none of the Co4–Co4 pairs at 2.50 Å, none of the Co1–Co4 pairs at 2.50 Å, none of the Co2–Fe pairs at 2.51 Å and all of the Co2–Co2 pairs at 2.59 Å", "energy_meV_per_magnetic_atom": 59}, {"order": "spins opposed in all of the Co1–Co1 pairs at 2.43 Å, all of the Co4–Co4 pairs at 2.50 Å, none of the Co1–Co4 pairs at 2.50 Å, none of the Co2–Fe pairs at 2.51 Å and none of the Co2–Co2 pairs at 2.59 Å", "energy_meV_per_magnetic_atom": 115}, {"order": "Co opposed to Fe (spins opposed in none of the Co1–Co1 pairs at 2.43 Å, none of the Co4–Co4 pairs at 2.50 Å, none of the Co1–Co4 pairs at 2.50 Å, all of the Co2–Fe pairs at 2.51 Å and none of the Co2–Co2 pairs at 2.59 Å)", "energy_meV_per_magnetic_atom": 171}]}, "structure": {"cell": {"a": 12.96, "b": 3.623, "c": 5.718, "beta": 105.81}, "sites": [["Fe", "2a", 0, 0, 0], ["Co", "4i", 0.0865, 0, 0.4563], ["Co", "4i", 0.179, 0, 0.91], ["Co", "4i", 0.3673, 0, 0.8261], ["Co", "4i", 0.4558, 0, 0.2765], ["Ir", "4i", 0.2741, 0, 0.3546]], "relaxed_in": "r²SCAN", "starting_structure": "a calculated one from the Alexandria database"}, "ground_state": {"method": "r²SCAN", "program": "dft", "energy_above_hull_meV_per_atom": 64}, "notes_on_the_results": {"notes": ["By their coarse meshes of k-points, the list's energies can be several meV off.", "The polarisation is averaged over about 0.1 eV, and is negative since it favours the minority spin.", "This is the lowest state found from 44 collinear starts. The list's distances and energies, per Fe or Co atom, are from rougher runs with fewer k-points, on the structure relaxed from parallel spins. With the two compared states relaxed and with the full k-points, the best other state lies 53 meV per Fe or Co atom higher. The list leaves out further states, from +130 up."]}}